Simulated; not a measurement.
{"formula": "HfZr5C4", "space_group": "C2/m", "property": "orbital make-up of the electronic states", "method": {"name": "r²SCAN, with Löwdin's projections of the states", "program": "our DFT code", "known_error": "In our tests on 61 crystals, our DFT code and VASP agreed within 0.05 eV on a centre and 1 point on a share nine times in ten, but another choice of orbitals often changes a share by 10 to 60% of itself, and typically moves a centre by 0.1 eV, or by 0.3 for an early metal's d and 0.7 for a metal's p."}, "notes": ["Our DFT code projects the states on free atoms' orbitals, made orthogonal by Löwdin's method, and our own script averages over energy, so counts and shares are approximate.", "A shell's centre is the mean energy of the middle 80% of its filled states, over all its element's atoms, and its marks are the means around their 10% and 90% points. Its count includes its share of the bonds, so a formally empty shell has one too.", "Energies are from the Fermi level, and states are counted down to −17 eV. A shell may have gaps between its marks, so its centre is a mean and needn't be a level. Weight in a distant band can pull a mark far out, and the centre too.", "Densities of states are of both spins, and are converged to about 5%, except beside narrow peaks and in dips. Those at the Fermi level are averaged over about 0.1 eV, so beside a steep edge they take in its tail.", "The rest of the states lies in shells that aren't named, such as most elements' outer s, or in no orbital, as between the atoms. Most metals' empty p shells aren't projected on, so their neighbours' counts and shares take in part of that weight.", "These states are calculated without spin–orbit coupling, which would split Hf 5d."], "structure": {"cell": {"a": 14.408, "b": 3.331, "c": 6.666, "beta": 103.87}, "sites": [["Hf", "2a", 0, 0, 0], ["Zr", "2c", 0, 0, 0.5], ["Zr", "4i", 0.3349, 0, 0.15], ["Zr", "4i", 0.338, 0, 0.6814], ["C", "4i", 0.1676, 0, 0.0894], ["C", "4i", 0.4986, 0, 0.7496]], "relaxed_in": "r²SCAN", "starting_structure": "a calculated one from the Alexandria database"}, "values": {"filled_shells": {"Hf 5d": {"electrons_per_atom": 2.8, "centre_eV": null, "lower_mark_eV": null, "upper_mark_eV": -0.9}, "Zr 4d": {"electrons_per_atom": 2.8, "centre_eV": -2.47, "lower_mark_eV": null, "upper_mark_eV": -0.5}, "C 2p": {"electrons_per_atom": 3.3, "centre_eV": -3.11, "lower_mark_eV": -4.6, "upper_mark_eV": -1.8}}, "states_at_the_fermi_level_per_eV_per_atom": 0.41, "mean_states_per_eV_per_atom_in_ranges_from_the_fermi_level": {"−1.5 to 0 eV": 0.5, "−0.3 to 0 eV": 0.44, "0 to 0.3 eV": 0.56, "0 to 1.5 eV": 0.44}, "shares_at_the_fermi_level_percent": {"Zr 4d": 80, "C 2p": 9, "Hf 5d": 5, "the rest": 6}, "states_at_the_fermi_level_per_eV_per_atom_of_its_element": {"Hf 5d": 0.21, "Zr 4d": 0.66, "C 2p": 0.097}}, "ground_state": {"method": "r²SCAN", "program": "our DFT code", "energy_above_hull_meV_per_atom": 63, "magnetic_order": "none"}, "notes_on_the_results": {"notes": ["Part of Hf 5d lies far down, among the s bands, which pull its lower mark down to −10.0 eV, and can pull its centre too, which comes out at −3.56 eV, so neither is given as a value.", "Part of Zr 4d lies far down, among the s bands, which pull its lower mark down to −7.3 eV, so that isn't given as a value.", "Within 1.5 eV of the Fermi level the density of states, per eV and atom and averaged over about 0.1 eV, is highest (0.64) at −1.10 eV. It stays above half of that from −1.63 to +1.03 eV, which reaches beyond those 1.5 eV. Within 1.5 eV of the Fermi level it is lowest (0.31) at +1.10 eV."]}, "run_times": {"this_property": ["Our DFT code, r²SCAN single point with density of states (10 atoms, 726 k-points, 4,000-point k-mesh for the density of states): 63 s on 16 vCPUs (AMD EPYC)."]}}